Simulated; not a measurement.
{"formula": "BaTiO3", "space_group": "P4mm", "property": "the gap in a hybrid that is tuned to an exact condition in this crystal", "method": {"name": "an optimally tuned hybrid, starting from the crystal as relaxed in r²SCAN", "program": "Our DFT code; Quantum ESPRESSO 7.5 and the patched development version 8.0dev_s227 for the tuning; Wannier90 4.0.3", "run_in": "an optimally tuned hybrid with spin–orbit coupling", "in_general": "It is a PBE-based variant of Wing et al.'s hybrid (arXiv:2012.03278). Exact exchange has a share 1/ε∞ at long range. At short range it is tuned until removing an electron from a valence Wannier function costs its level's depth. Elements beyond Ni bring spin–orbit coupling. On 16 simple solids' measured cells, ours missed measured gaps by 0.13 eV on average, 0.4 at worst, allowing for omitted zero-point motion. Quantum ESPRESSO gives the energies, Wannier90 the function, pydefect the images' term and our DFT code the bands. Our own scripts find the share and the function's level and spread, and take spin–orbit coupling and off-mesh edges from a simpler hybrid.", "caveats": ["With r²SCAN's permittivity in place of a hybrid's, this version's gaps lay 0.1 eV under the published method's on average in 16 solids, and 0.3 eV under at most."]}, "notes": ["The crystal as relaxed in r²SCAN was calculated, with no atom moved, in a hybrid based on PBE whose share of exact exchange changes smoothly with the distance between electrons, from one value to another, and is half-way at 1.3 Å. That distance, set by a range parameter of 0.2 per bohr, is held fixed. Quantum ESPRESSO and Wannier90 tuned the share, and our DFT code gave the bands.", "The share at short range was tuned on a Wannier function of the topmost isolated valence bands (9 per formula unit), the one whose mean level was highest in a first trial. Its centre is at O, and its spread is 1.60 Å²."], "structure": {"cell": {"a": 3.972, "c": 4.113}, "sites": [["Ba", "1a", 0, 0, 0], ["Ti", "1b", 0.5, 0.5, 0.4819], ["O", "1b", 0.5, 0.5, 0.0391], ["O", "2c", 0.5, 0, 0.5221]], "relaxed_in": "r²SCAN", "starting_structure": "a measured one from the Crystallography Open Database"}, "values": {"band_gap_by_the_optimally_tuned_hybrid_in_eV": 3.53, "excess_of_the_least_direct_gap_over_the_band_gap_by_the_optimally_tuned_hybrid_in_eV": 0.41, "tuned_share_of_exact_exchange_at_short_range_in_%": 20.2, "spread_of_the_Wannier_function_that_it's_tuned_on_in_Å²": 1.6}, "notes_on_the_results": {"notes": ["At long range the share is 18.3%, the inverse of the electronic permittivity, which by perturbation theory in r²SCAN is 5.46, the mean of the principal values 4.99, 5.69 and 5.69.", "In exact theory, taking an electron out of the highest filled level costs just that level's depth. A solid's bands are too spread out to show whether a hybrid obeys this, so it is asked of the function. In a cell of 40 atoms, with 0.47 eV added for the hole's periodic images, taking the electron out cost 0.08 eV more than the depth at a share of 18%, and 0.26 eV less than the depth at a share of 27%. A straight line through those gives the tuned share, 20.2%. An error of a tenth in the images' term would move that by 1.2 points.", "Band gap in the tuned hybrid, with spin–orbit coupling: 3.53 eV, indirect, from A to Γ. The least direct gap is 3.93 eV, at Γ. Without the coupling the band gap is the same."]}, "run_times": {"this_calculation": ["Our DFT code, r²SCAN DFPT permittivity and Born charges with their ground state (5 atoms, 250 k-points, 360-point k-mesh for the field's response in a reduced basis): 79 s on 4 vCPUs (AMD EPYC).", "pydefect, image-charge correction: 1 s on 4 vCPUs (AMD EPYC).", "Our DFT code, PBE-based global hybrid single point (5 atoms, 128 k-points): 5 s on 16 vCPUs (AMD EPYC).", "Our DFT code, range-separated hybrid single point (5 atoms, 128 k-points): 7 s on 16 vCPUs (AMD EPYC).", "Our DFT code, r²SCAN+SOC single point with band energies (5 atoms, 5×5×5 k-mesh, with a search for the band edges over many further k-points): 34 s on 4 vCPUs (Intel Xeon).", "Our DFT code, PBE-based global hybrid+SOC single point (5 atoms, 128 k-points): 58 s on 16 vCPUs (Intel Xeon)."]}}